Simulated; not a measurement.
{"formula": "YV2Co2", "space_group": "I4/mmm", "property": "electric field gradients and quadrupole couplings", "method": {"name": "r²SCAN", "program": "dft", "known_error": "In our tests on 74 crystals, 83 quadrupole couplings of various elements lay typically 10% from the measured ones, and within 25% four times in five, though small ones can be far off."}, "notes": ["The gradients are for atoms at rest. Vzz is the tensor's principal value of largest size. A coupling is the size of eQVzz/h, for the isotope's tabulated quadrupole moment Q (Stone, IAEA, INDC(NDS)-0833, 2021).", "The remaining notes are on the crystal's structure and ground state.", "r²SCAN puts the magnetic metals Cr, Fe and Co too low in energy beside many of their compounds, so one that has been made can seem unstable, most of all where that element is among its competing phases."], "caution": "Some of these results are doubtful; see the notes after them.", "values": {"sites": {"Y": {"Vzz_1e21_V_per_m2": 2.46, "asymmetry": 0.0}, "V": {"Vzz_1e21_V_per_m2": 3.42, "asymmetry": 0.0, "Vzz_axis": "along c", "isotope": "51V", "quadrupole_coupling_size_MHz": 4.3, "highest_NQR_line_MHz": 0.921}, "Co": {"Vzz_1e21_V_per_m2": -3.88, "asymmetry": 0.0, "isotope": "59Co", "quadrupole_coupling_size_MHz": 39.4, "highest_NQR_line_MHz": 8.45}}}, "structure": {"cell": {"a": 4.02, "c": 9.542}, "sites": [["Y", "2a", 0, 0, 0], ["V", "4d", 0, 0.5, 0.25], ["Co", "4e", 0, 0, 0.3723]], "relaxed_in": "r²SCAN", "starting_structure": "a calculated one from the Alexandria database"}, "ground_state": {"method": "r²SCAN", "program": "dft", "energy_above_hull_meV_per_atom": 95, "magnetic_order": "none"}, "notes_on_the_results": {"notes": ["By Löwdin's projections, V's d orbitals hold 4.00 electrons, and dxy + dx²−y² − (dxz + dyz)/2 − dz² is −0.06, with z along the axis of Vzz. These counts move charge from anions to cations, so they compare only between sites with like neighbours, and to about 0.03 electron. A positive imbalance makes Vzz more positive, but uneven p orbitals, which aren't counted, often outweigh it.", "At Y and Co, a coarser mesh of k-points may change the gradient by up to a quarter, or by 0.04 × 10²¹ V/m² where it is small."]}, "run_times": {"this_property": ["r²SCAN single point with electric field gradients, 2 runs (5 atoms): 12 s (3,087 k-points) and 16 s (4,800 k-points) on 4 vCPUs (AMD EPYC).", "r²SCAN single point (5 atoms, 1,152 k-points): 9 s on 4 vCPUs (AMD EPYC).", "Together these used 2.5 vCPU-minutes."]}}